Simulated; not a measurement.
{"formula": "Zr3Ni2Si3", "space_group": "Cmcm", "property": "relaxed structure and formation energy", "method": {"name": "r²SCAN", "program": "dft", "known_error": "On alloys and other crystals with few anions or none in our tests, it missed measured formation enthalpies by 0.05 eV per atom and volumes by 1.5% on average. Its competing phases and elements may have used any of our builds. Put on one zero, their energies agreed within 0.13 meV per atom in nine of ten, but about one magnetic run in fifty ended in another state."}, "notes": ["A learned potential took the relaxation's first steps, and DFT finished it. No distortion of lower symmetry was looked for, except any that an order of spins or orbitals brings, so the crystal may be unstable against one.", "The hull is built from a list of measured and predicted phases of these elements, in the same method. Most of those were relaxed by a learned potential and then loosely by DFT, which in a few left the potential's cell as it was.", "In our tests the cohesive energies of 22 transition metals missed by 0.4 eV per atom on average, and a compound carries its elements' errors in proportion.", "The states at the Fermi level are averaged over about 0.1 eV.", "A label such as Zr1 counts that element's sites, in the structure's order.", "The formation energy is relative to ω-Zr (lower in r²SCAN than its usual form), ferromagnetic fcc Ni and diamond Si.", "Our list of phases has no other structure of this formula, so none was compared."], "values": {"formation_energy_eV_per_atom": -0.952, "energy_above_hull_meV_per_atom": 0, "cohesive_energy_eV_per_atom": 6.0, "band_gap_eV": 0.0, "states_at_fermi_level_per_eV_per_atom": 0.43, "unenhanced_sommerfeld_coefficient_mJ_per_K2_per_mol_of_atoms": 1.02, "density_g_per_cm3": 6.34, "volume_Å3_per_atom": 15.56, "magnetic_order": "none", "dimensions_of_bonding": 3, "is_polar": false, "nearest_neighbours_Å": {"Ni–Si": 2.28, "Zr–Si": 2.73}, "neighbours": {"Zr1": "5 Si (2 at 2.73, 2 at 2.79 and 1 at 2.95 Å), 4 Ni at 2.99 Å and 6 Zr (4 at 3.32 and 2 at 3.37 Å)", "Zr2": "6 Si (2 at 2.74, 2 at 2.84 and 2 at 2.85 Å), 4 Ni (2 at 2.84, 1 at 2.94 and 1 at 3.01 Å) and 5 Zr at 3.32 to 3.46 Å [1 more Si at 3.27 Å]", "Ni": "4 Si (2 at 2.28, 1 at 2.36 and 1 at 2.43 Å) and 6 Zr at 2.84 to 3.01 Å", "Si1": "2 Ni at 2.43 Å (122° apart) and 7 Zr (4 at 2.74, 2 at 2.79 and 1 at 2.95 Å)", "Si2": "3 Ni (2 at 2.28 and 1 at 2.36 Å), 1 Si at 2.46 Å and 5 Zr (1 at 2.73, 2 at 2.84 and 2 at 2.85 Å)"}, "shortest_distances_of_other_pairs_Å": {"Ni–Ni": 3.03}, "lowest_mixture_of_other_formulas": [{"formula": "Zr2NiSi2", "space_group": "C2/m", "share_of_atoms": 0.625, "formation_energy_eV_per_atom": -0.961, "structure_is_by_analogy": true}, {"formula": "ZrNiSi", "space_group": "Pnma", "share_of_atoms": 0.375, "formation_energy_eV_per_atom": -0.936, "structure_is_from": "the Materials Project"}], "energy_above_that_mixture_meV_per_atom": 0}, "structure": {"cell": {"a": 3.855, "b": 9.928, "c": 13.009}, "sites": [["Zr", "4c", 0, 0.1339, 0.25], ["Zr", "8f", 0, 0.4254, 0.117], ["Ni", "8f", 0, 0.2815, 0.5866], ["Si", "4c", 0, 0.8367, 0.25], ["Si", "8f", 0, 0.1119, 0.0407]], "relaxed_in": "r²SCAN", "before_relaxation": {"source": "a calculated one from the Open Quantum Materials Database", "space_group": "Cmcm", "cell": {"a": 3.864, "b": 9.96, "c": 13.036}, "sites": [["Zr", "4c", 0, 0.1348, 0.25], ["Zr", "8f", 0, 0.4267, 0.1173], ["Ni", "8f", 0, 0.281, 0.5875], ["Si", "4c", 0, 0.8388, 0.25], ["Si", "8f", 0, 0.1117, 0.0406]]}}, "notes_on_the_results": {"notes": ["The relaxed crystal is itself among the listed phases, one built by analogy with a form of Zr₃Co₂Si₃.", "No lower state came from starting with parallel or opposed spins."]}, "run_times": {"relaxation_and_ground_state": ["The learned potential PET-OMat, first guess at the structure, which DFT may not use (16 atoms): 8 s on 4 vCPUs (Intel Xeon).", "r²SCAN single point, 2 runs (16 atoms): 15 s (180 k-points, light settings) and 18 s (40 k-points, spin-polarised) on 4 vCPUs (AMD EPYC).", "r²SCAN single point, 9 runs: from 8 s (16 atoms, 180 k-points, spin-polarised, light settings) to 26 s (32 atoms, 90 k-points, spin-polarised, light settings) on 16 vCPUs (AMD EPYC), summing to 2.3 min.", "r²SCAN relaxation (16 atoms, 160 k-points, 6 steps): 12 s on 16 vCPUs (AMD EPYC).", "r²SCAN single point with band energies (16 atoms, 225 k-points, bands at 198 k-points): 22 s on 16 vCPUs (AMD EPYC).", "Together these used 49 vCPU-minutes."]}}